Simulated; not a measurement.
{"series": "Mg in place of Al at the dislocations of AlSb", "what_changes": "the dislocation", "about": "These values are gathered from the members' own records, and the series may have further members that aren't given here. A pair of members is compared in the methods that have both. The methods disagree on it if two put it in opposite orders, each by more than any stated margin, and it's otherwise too close to tell if one is within that margin. Signs are counted likewise. A percentage is null where the mean size is within the margin. Agreement between methods doesn't show that they're right.", "quantities": [{"quantity": "the binding energy at the best place found, with the Fermi level at mid-gap unless a note says otherwise, in eV (positive for attraction)", "methods_and_checks": ["Plane-wave PAW DFT, on periodic arrays of dislocations 1 to 4 nm apart. r²SCAN relaxed the structures, and the other methods are single points. This kind of calculation missed its small check against measurements. In Si, r²SCAN binds neutral O 44% and neutral B 90% more strongly than measured, and neutral Au 53% more weakly, though measurements average over sites. A weaker check of sites, mostly against images of nitride alloys, passed with 9 of 10: in eight cases in GaN, AlN and diamond (four from one experiment) r²SCAN puts the solute on the observed side of the core, as its size alone would, and in GaN it picks the dislocation that gathers more Al, but not the one that gathers more Mg. Binding energies in other hosts, and the charge levels, are unchecked."], "members": [{"member": "30° Shockley partial (Al core)", "note": "Its charge is −1 at the core and −1 in the perfect crystal. Its record lists doubts."}, {"member": "30° Shockley partial (Sb core)", "note": "Its charge is −1 at the core and −1 in the perfect crystal. Its record lists doubts.", "r²SCAN": 0.46, "HSE06": 0.47, "dielectric-dependent r²SCAN hybrid": 0.48}, {"member": "90° Shockley partial (Al core; double period)", "note": "Its charge is −1 at the core and −1 in the perfect crystal. Its record lists doubts.", "r²SCAN": 0.11, "HSE06": 0.11, "dielectric-dependent r²SCAN hybrid": 0.11}, {"member": "90° Shockley partial (Sb core; double period)", "note": "Its charge is −1 at the core and −1 in the perfect crystal. Its Fermi level is 40% of the way up the gap. Its record lists doubts.", "HSE06": 0.7}]}]}